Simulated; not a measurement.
{"formula": "PuRu3B2", "space_group": "P6/mmm", "property": "phonon-limited electrical resistivity", "method": {"name": "An attempt at harmonic phonons and their coupling to each spin's electrons by linear response in PBEsol, without spin–orbit coupling", "program": "dft", "known_error": "It leaves out magnons and disorder of the spins, and in our tests it gave 0.24 to 0.79 times the measured resistivities of seven magnets that are ordered at 300 K, and Fe's current a polarisation of 21%, against 77% measured in a film (arXiv:2412.20531), but no crystal in those tests has f electrons among its bands."}, "notes": ["It's in PBEsol since we don't run r²SCAN's linear response on magnets.", "The remaining notes are on the crystal's structure and ground state.", "A partly filled 5f shell has several states in r²SCAN, and a calculation can end in one that is up to 0.1 eV per atom above the lowest, with another gap and another ranking of the magnetic orders. In our tests, r²SCAN's volumes for metals with moments on plutonium ran from 6% too small to 10% too large.", "The ground state's moments on plutonium are the spins alone, without the orbital moments that spin–orbit coupling brings. The real moments on plutonium, and their order, may be quite different, and in many such metals they vanish.", "DFT can miss strong correlation in the 5f bands of plutonium, so the real states at the Fermi level may be quite different.", "r²SCAN can give a metal moments that are too large, or that the real one lacks, and can choose the wrong order."], "structure": {"cell": {"a": 5.538, "c": 2.95}, "sites": [["Pu", "1a", 0, 0, 0], ["Ru", "3g", 0.5, 0, 0.5], ["B", "2c", "1/3", "2/3", 0]], "relaxed_in": "r²SCAN", "starting_structure": "a calculated one from the Materials Project"}, "values": {"resistivity_300K_microohm_cm": null}, "ground_state": {"method": "r²SCAN", "program": "dft", "energy_above_hull_meV_per_atom": 0, "magnetic_order": "ferromagnetic"}, "notes_on_the_results": {"notes": ["No value is given. In PBEsol it has an imaginary harmonic phonon, of 4.3i meV at q = (0, 0, 0.5) in the reciprocal axes of the cell that is given. In this magnetic order the crystal may distort, or be held by its atoms' own motion, or the functional may be wrong. A mode this small can also come from too few k-points. Over the two modes of that frequency, Pu has 100% of the atoms' mean square displacement. That displacement is 100% in the plane of a and b. Of the mean square motion between Pu and its nearest neighbours (Ru, B and Pu), 30% is along the bonds and the rest across them. The run stops at the first phonon past about 2.5i meV, so any that it hadn't reached may be more strongly imaginary. For the linear response, the crystal was first relaxed again in PBEsol, where its volume is 2.7% smaller. The moments within its atoms' spheres are 11% below the ground state's, and its net moment is 4.16 μB per formula unit, against the ground state's 4.12. PBEsol treats the f electrons of Pu as ordinary band electrons, which is wrong where they are nearly localised."]}, "run_times": {"this_property": ["PBEsol single point, 2 runs (6 atoms, spin-polarised): 13 s (128 k-points) and 81 s (1,377 k-points) on 4 vCPUs (Intel Xeon).", "PBEsol relaxation (6 atoms, 637 k-points, spin-polarised, 6 steps): 82 s on 4 vCPUs (Intel Xeon).", "PBEsol DFPT electron–phonon coupling with its ground state and Boltzmann resistivity, stopped early after an imaginary phonon (6 atoms, 972 k-points, 36-point q-mesh, spin-polarised): 13 min on 60 vCPUs (Intel Xeon).", "Together these used 13 vCPU-hours."]}}